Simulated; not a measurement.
{"formula": "La2RhIrSn4", "space_group": "Amm2", "property": "relaxed structure and formation energy", "method": {"name": "r²SCAN", "program": "dft", "known_error": "On alloys and other crystals with few anions or none in our tests, it missed measured formation enthalpies by 0.05 eV per atom and volumes by 1.5% on average. Its competing phases and elements may have used any of our builds. Put on one zero, their energies agreed within 0.13 meV per atom in nine of ten, but about one magnetic run in fifty ended in another state."}, "notes": ["A learned potential took the relaxation's first steps, and DFT finished it. No distortion of lower symmetry was looked for, except any that an order of spins or orbitals brings, so the crystal may be unstable against one.", "The values with spin–orbit coupling rest on a further run, with no atom moved. All the others leave it out.", "The hull is built from a list of measured and predicted phases of these elements, in the same method. Most of those were relaxed by a learned potential and then loosely by DFT, which in a few left the potential's cell as it was.", "In our tests the cohesive energies of 22 transition metals missed by 0.4 eV per atom on average, and a compound carries its elements' errors in proportion.", "The states at the Fermi level are averaged over about 0.1 eV.", "A label such as La1 counts that element's sites, in the structure's order.", "The formation energy is relative to double hcp La, fcc Rh, fcc Ir and grey Sn.", "Our list of phases has no other structure of this formula, so none was compared.", "r²SCAN puts grey tin, the reference for Sn, about 0.1 eV per atom too far below white tin, the metal (against the real difference in Mehl et al., arXiv:2010.07168). So a metal's formation energy can be about 0.1 eV too high for each Sn atom, as our fit to measured intermetallics also finds, with a wide scatter. That changes its energy above the hull only where elemental Sn is a competing phase."], "structure": {"cell": {"a": 4.622, "b": 4.568, "c": 18.937}, "sites": [["La", "2a", 0, 0, 0], ["La", "2b", 0.5, 0, 0.226], ["Rh", "2a", 0, 0, 0.7925], ["Ir", "2b", 0.5, 0, 0.4352], ["Sn", "2a", 0, 0, 0.3637], ["Sn", "2a", 0, 0, 0.6579], ["Sn", "2b", 0.5, 0, 0.5702], ["Sn", "2b", 0.5, 0, 0.8619]], "relaxed_in": "r²SCAN", "before_relaxation": {"source": "a calculated one from the Open Quantum Materials Database", "space_group": "Amm2", "cell": {"a": 4.642, "b": 4.565, "c": 19.002}, "sites": [["La", "2a", 0, 0, 0], ["La", "2b", 0.5, 0, 0.2248], ["Rh", "2a", 0, 0, 0.7915], ["Ir", "2b", 0.5, 0, 0.4352], ["Sn", "2a", 0, 0, 0.3634], ["Sn", "2a", 0, 0, 0.6569], ["Sn", "2b", 0.5, 0, 0.5702], ["Sn", "2b", 0.5, 0, 0.8611]]}}, "values": {"formation_energy_eV_per_atom": -0.802, "energy_above_hull_meV_per_atom": 9, "cohesive_energy_eV_per_atom": 4.99, "band_gap_eV": 0.0, "states_at_fermi_level_per_eV_per_atom": 0.44, "unenhanced_sommerfeld_coefficient_mJ_per_K2_per_mol_of_atoms": 1.03, "density_g_per_cm3": 8.7, "volume_Å3_per_atom": 24.99, "magnetic_order": "none", "formation_energy_with_spin_orbit_eV_per_atom": -0.798, "band_gap_with_spin_orbit_eV": 0.0, "states_at_fermi_level_with_spin_orbit_per_eV_per_atom": 0.44, "dimensions_of_bonding": 3, "is_polar": true, "nearest_neighbours_Å": {"Rh–Sn": 2.55, "Ir–Sn": 2.56, "La–Sn": 3.44}, "neighbours": {"La1": "10 Sn at 3.45 to 3.76 Å and 4 Ir at 3.47 Å", "La2": "10 Sn at 3.44 to 3.73 Å and 4 Rh at 3.48 Å", "Rh": "5 Sn (1 at 2.55, 2 at 2.65 and 2 at 2.66 Å) and 4 La at 3.48 Å", "Ir": "5 Sn (1 at 2.56, 2 at 2.67 and 2 at 2.68 Å) and 4 La at 3.47 Å", "Sn1 and Sn4": "2 Rh at 2.65 to 2.66 Å, 2 Ir at 2.67 to 2.68 Å, 4 Sn at 3.25 Å and 4 La at 3.44 to 3.49 Å [distorted cuboctahedron]", "Sn2": "1 Rh at 2.55 Å, 2 Sn at 2.85 Å and 6 La (4 at 3.50 and 2 at 3.76 Å)", "Sn3": "1 Ir at 2.56 Å, 2 Sn at 2.85 Å and 6 La (4 at 3.51 and 2 at 3.73 Å)"}, "lowest_mixture_of_other_formulas": [{"formula": "LaIrSn2", "space_group": "Cmcm", "share_of_atoms": 0.5, "formation_energy_eV_per_atom": -0.779, "structure_is_by_analogy": true}, {"formula": "LaRhSn2", "space_group": "Cmcm", "share_of_atoms": 0.5, "formation_energy_eV_per_atom": -0.844, "structure_is_from": "the Materials Project"}], "energy_above_that_mixture_meV_per_atom": 9}, "notes_on_the_results": {"notes": ["No lower state came from starting with parallel spins."]}, "run_times": {"relaxation_and_ground_state": ["The learned potential PET-MAD, first guess at the structure, which DFT may not use (8 atoms): 9 s on 4 vCPUs (Intel Xeon).", "r²SCAN single point, 5 runs (8 atoms): from 17 s (48 k-points, spin-polarised) to 47 s (540 k-points) on 4 vCPUs (AMD EPYC), summing to 2.3 min.", "r²SCAN relaxation, 2 runs (8 atoms): 16 s (216 k-points, 7 steps) and 26 s (540 k-points, 5 steps) on 16 vCPUs (AMD EPYC).", "r²SCAN single point with band energies (8 atoms, 280 k-points, bands at 214 k-points): 17 s on 16 vCPUs (AMD EPYC).", "r²SCAN single point with density of states (8 atoms, 100 k-points, 800-point k-mesh for the density of states): 24 s on 4 vCPUs (AMD EPYC).", "r²SCAN+SOC single point with density of states (8 atoms, 100 k-points, 800-point k-mesh for the density of states): 39 s on 16 vCPUs (AMD EPYC).", "Together these used 37 vCPU-minutes."]}}